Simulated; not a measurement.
{"property": "binding energies and charge levels of a defect pair", "host": "rutile GeO₂", "formula": "GeO2", "space_group": "P4_2/mnm", "defect": "Ga on a site of Ge next to a vacancy of O", "symbol": "Ga_Ge–v_O", "method": "The defects' values and the gaps are calculated by DFT, and not measured. The main ones are the hybrid HSE06's, with PBE0's and r²SCAN's beside them where those were obtained. The program is the DFT code, a plane-wave PAW code, at 420 eV, with one mean-value k-point in each supercell. In every functional the cell is held at r²SCAN's lattice, and the host's sites and the distances between them are r²SCAN's. At each charge r²SCAN relaxed many starts in the small cell (sites, bonds made or broken, spins and random moves), and the best of those in the main cell. HSE06 then relaxed the best few at the charges that might be stable, with further starts where a carrier might settle on one atom. PBE0, whose gap is wider, relaxed HSE06's lowest states again. Charged cells have Kumagai and Oba's correction (Phys. Rev. B 89, 195205), by our own code, with the static permittivity. Band edges are the perfect crystal's in the same functional, a hybrid's from a coarse mesh plus r²SCAN's change to a fine one, and they aren't shifted to the measured gap. As a check of the size, r²SCAN's lowest structures were relaxed again in the large cell. There is no spin–orbit coupling, dispersion term or vibrational energy. Each run's spin is collinear and fixed. Open shells with no net spin were tried only on dangling bonds in a covalent crystal, or where some moments had turned over by themselves. Holes on separate anions were mostly tried only with parallel spins, so their net spin is undecided.", "known_error": "Against 60 measured levels of pairs, most of them in Si and none a deep one in an oxide, this method's HSE06 missed by 0.09 eV on average and by at most 0.42, so close levels or spins may be in the wrong order, and 14 of the 60 came out metastable or at or beyond a band's edge. Against 18 measured binding energies HSE06 missed by 0.21 eV on average and by at most 0.74, nearly always binding too strongly. Other functionals' values weren't checked against measurements. Levels in wide-gap oxides and nitrides are probably less sure, since they move with the share of exact exchange. The large cell moved about 95% of r²SCAN's levels and bindings by 0.09 eV or less, though it tends to move a layered host's further. Searching 61 defects again, with three times the random moves, found a lower state in HSE06 for 5 of them, by 0.2 to 0.5 eV, and at 7 of 183 stable charges.", "definitions": "The two parts are nearest neighbours of their kinds of site, and an interstitial lies beside its partner or on an atom beside it. A binding energy is the separate parts' energy less the pair's, so it's positive where they attract. At a fixed charge the parts share it in the cheapest way that their counted states allow, which may leave a hole (h⁺) or an electron (e⁻) to the crystal. At a given Fermi level each has its own stable charge, and electrons come and go at that level. A neutral defect is the lowest of its neutral state and its charged ones with their carriers given to the crystal, at the band's edge or self-trapped. Each charge has the lowest sites, shape and spin that were found for it, so a level may join states on unlike sites. Levels are thermodynamic. Stable charges, structures and unlabelled values are HSE06's. A level at or just beyond an edge is of a localised state, and may lie inside the real gap, above all where HSE06's is too narrow. Another functional's values are for the same charges, from its own valence band, and may lie outside its own gap. They're left out where no such state was obtained in it, or its lowest isn't counted. A state isn't counted if a carrier has over 30% of its weight spread on the far half of the atoms, so shallow, hydrogen-like levels are missing, and such a donor or acceptor shows as charged across the gap. Nor is one in which the host breaks down at an extreme charge, by joining its anions with more holes than the parts bring or by further atoms leaving their sites, though most that have a milder charge's shape do count, as do most pairs with v_O at +2. Such states weren't searched in full. A state's energy is its cell's less the perfect cell's, with its electrons exchanged at the valence band's top and no reservoir for its atoms. Its nearest atoms are in Å from its middle. An atom's moment is the spin in its share of the cell, which can be a neighbour's dangling bond's. A small v is a vacancy.", "notes_with_values_in_HSE06_unless_they_name_another_method": [], "band_gap_eV": {"HSE06": 3.74, "PBE0": 4.47, "r2SCAN": 2.52}, "binding_energies": {"at_fixed_charge": [{"reaction": "Ga_Ge(-1) + v_O(+2) → Ga_Ge–v_O(+1)", "binding_eV": {"HSE06": 1.08, "PBE0": 1.08, "r2SCAN": 1.07, "r2SCAN_in_the_large_cell": 1.02}}, {"reaction": "Ga_Ge(-1) + v_O(0) → Ga_Ge–v_O(-1)", "binding_eV": {"HSE06": 0.35, "PBE0": 0.35, "r2SCAN": 0.34, "r2SCAN_in_the_large_cell": 0.34}}], "by_fermi_level_in_HSE06": [{"fermi_level": "the valence band's top", "reaction": "Ga_Ge(0) + v_O(+2) + e⁻ → Ga_Ge–v_O(+1)", "binding_eV": {"HSE06": 0.84}}, {"fermi_level": "mid-gap", "reaction": "Ga_Ge(-1) + v_O(+2) → Ga_Ge–v_O(+1)", "binding_eV": {"HSE06": 1.08}}, {"fermi_level": "the conduction band's bottom", "reaction": "Ga_Ge(-1) + v_O(0) → Ga_Ge–v_O(-1)", "binding_eV": {"HSE06": 0.35}}], "between_neutral_defects_in_HSE06": {"binding_eV": {"HSE06": 2.92}, "with_their_carriers_in_the_crystal": []}, "further_apart_in_r2SCAN": {"charge": 1, "about": "Some pairings beyond nearest neighbours, on the nearest pair's kinds of site, each relaxed once at its spin, with no search. A negative energy means that it's bound more strongly.", "pairings": [{"sites_apart_Å": 3.35, "energy_above_the_nearest_pair_eV": {"r2SCAN": 0.51}}, {"sites_apart_Å": 3.45, "energy_above_the_nearest_pair_eV": {"r2SCAN": 0.36}}, {"sites_apart_Å": 3.93, "energy_above_the_nearest_pair_eV": {"r2SCAN": 0.53}}, {"sites_apart_Å": 4.33, "energy_above_the_nearest_pair_eV": {"r2SCAN": 0.28}}, {"sites_apart_Å": 4.41, "energy_above_the_nearest_pair_eV": {"r2SCAN": 0.48}}]}}, "stable_charges_in_HSE06": [1, -1], "charge_transition_levels": [{"transition": "(+1/-1)", "above_valence_band_eV": {"HSE06": 2.99, "PBE0": 3.39, "r2SCAN": 2.0, "r2SCAN_in_the_large_cell": 2.02}, "below_conduction_band_in_HSE06_eV": 0.75}], "levels_of_metastable_charges_between": [{"transition": "(+1/0)", "above_valence_band_eV": {"HSE06": 3.18, "r2SCAN": 2.15}, "below_conduction_band_in_HSE06_eV": 0.56}, {"transition": "(0/-1)", "above_valence_band_eV": {"HSE06": 2.81, "r2SCAN": 1.86}, "below_conduction_band_in_HSE06_eV": 0.93}], "parts_alone": {"Ga_Ge": {"stable_charges_in_HSE06": [0, -1], "charge_transition_levels": [{"transition": "(0/-1)", "above_valence_band_eV": {"HSE06": 0.23, "PBE0": 0.62}, "below_conduction_band_in_HSE06_eV": 3.51}]}, "v_O": {"stable_charges_in_HSE06": [2, 0], "charge_transition_levels": [{"transition": "(+2/0)", "above_valence_band_eV": {"HSE06": 2.63, "PBE0": 3.02, "r2SCAN": 1.64, "r2SCAN_in_the_large_cell": 1.67}, "below_conduction_band_in_HSE06_eV": 1.11}], "levels_of_metastable_charges_between": [{"transition": "(+2/+1)", "above_valence_band_eV": {"HSE06": 2.74, "PBE0": 3.14, "r2SCAN": 1.69, "r2SCAN_in_the_large_cell": 1.75}, "below_conduction_band_in_HSE06_eV": 1.0}, {"transition": "(+1/0)", "above_valence_band_eV": {"HSE06": 2.52, "PBE0": 2.9, "r2SCAN": 1.58, "r2SCAN_in_the_large_cell": 1.6}, "below_conduction_band_in_HSE06_eV": 1.22}]}}, "states": [{"method": "HSE06", "charge": 2, "stable_for_fermi_levels_eV": null, "net_spin_μB": 1, "structure": "One Ga lies 0.30 Å from a 6-fold site of Ge, with 5 O at 1.81 to 2.06 Å. A 3-fold site of O is empty, 2.13 Å from the Ga. Its largest moments, in μB, are 0.84 on O.", "energy_eV": {"HSE06": 1078.162}, "of_which_Kumagai_Oba_correction_eV": 0.34}, {"method": "HSE06", "charge": 1, "stable_for_fermi_levels_eV": [0.0, 2.99], "net_spin_μB": 0, "structure": "One Ga lies on a 6-fold site of Ge, with 5 O at 1.83 to 1.94 Å. A 3-fold site of O is empty, 2.08 Å from the Ga.", "energy_eV": {"HSE06": 1077.881}, "of_which_Kumagai_Oba_correction_eV": 0.07, "nearest_atoms": ["Ga -0.49 -0.48 -0.78", "O -1.27 -1.28 -2.23", "O -1.15 -1.16 0.84", "O 0.48 0.48 -2.14", "O -1.70 1.01 -0.64", "O 1.01 -1.70 -0.64", "Ge -0.51 -0.51 2.38", "Ge 2.02 2.02 0.77", "O 2.62 0.95 2.16", "O 0.95 2.62 2.16", "O 0.95 2.62 -0.60", "O 2.62 0.95 -0.60", "O -1.66 0.97 2.21", "O 0.97 -1.66 2.21"], "next_state_found": {"method": "HSE06", "higher_by_eV": {"HSE06": 0.18}, "net_spin_μB": 0, "structure": "One Ga lies on a 6-fold site of Ge, with 5 O at 1.82 to 1.91 Å. A 3-fold site of O is empty, 2.12 Å from the Ga."}}, {"method": "HSE06", "charge": 0, "stable_for_fermi_levels_eV": null, "net_spin_μB": 1, "structure": "One Ga lies on a 6-fold site of Ge, with 5 O at 1.86 to 1.95 Å. A 3-fold site of O is empty, 2.02 Å from the Ga. Its largest moments, in μB, are 0.37 on Ge.", "energy_eV": {"HSE06": 1081.058}, "of_which_Kumagai_Oba_correction_eV": 0}, {"method": "HSE06", "charge": -1, "stable_for_fermi_levels_eV": [2.99, 3.74], "net_spin_μB": 0, "structure": "One Ga lies on a 6-fold site of Ge, with 5 O at 1.87 to 1.92 Å. A 3-fold site of O is empty, 2.05 Å from the Ga.", "energy_eV": {"HSE06": 1083.867}, "of_which_Kumagai_Oba_correction_eV": 0.2, "nearest_atoms": ["Ga 0.72 0.72 0.00", "Ge -1.54 -1.54 1.33", "Ge -1.54 -1.54 -1.33", "O 2.05 2.05 0.00", "O 1.46 -0.28 1.46", "O -0.28 1.46 -1.46", "O 1.46 -0.28 -1.46", "O -0.28 1.46 1.46", "O -2.51 -2.51 0.00"], "next_state_found": {"method": "HSE06", "higher_by_eV": {"HSE06": 0.21}, "net_spin_μB": 0, "structure": "One Ga lies on a 6-fold site of Ge, with 5 O at 1.87 to 1.95 Å. A 3-fold site of O is empty, 2.00 Å from the Ga. Of the host's other atoms, these have drawn together: Ge–Ge from 3.43 to 2.87 Å. Of the host's other atoms, these have drawn apart: O–Ge from 1.91 to 2.57 Å."}}], "search": {"charges_tried": [-3, -2, -1, 0, 1, 2], "r2SCAN_relaxations_in_the_small_cell": 265, "r2SCAN_relaxations_in_the_main_cell": 25, "HSE06_relaxations": 10}, "host_crystal": {"lattice": "relaxed in r²SCAN", "primitive_cell_Å": ["0.0000 0.0000 2.8698", "4.4105 0.0000 0.0000", "0.0000 4.4105 0.0000"], "atoms_Å": ["Ge 0.0000 0.0000 0.0000", "Ge 2.2052 2.2052 1.4349", "O 1.3496 1.3496 0.0000", "O 3.0609 3.0609 0.0000", "O 0.8556 3.5549 1.4349", "O 3.5549 0.8556 1.4349"], "static_permittivity_in_r2SCAN_xx_yy_zz": [14.1, 14.1, 10.4], "supercells": {"small": {"atoms": 84, "nearest_image_Å": 9.7}, "main": {"atoms": 144, "nearest_image_Å": 12.3, "matrix": [[3, 0, 2], [-3, 2, 0], [-3, 0, 2]], "k_point": [0.23, -0.23, 0.25]}, "large": {"atoms": 360, "nearest_image_Å": 16.4}}}, "run_times": ["search of many r²SCAN relaxations, four at a time, in the small cell, 10 runs (83 to 84 atoms): 737 to 1,173 s each on 16 vCPUs (AMD EPYC).", "r²SCAN relaxation, in the main cell, 31 runs: 38 to 273 s each on 8 vCPUs (AMD EPYC).", "HSE06 band edges, in the primitive cell (6 atoms): 9 s on 32 vCPUs (AMD EPYC).", "r²SCAN band edges, in the primitive cell, 2 runs (6 atoms): 5 to 11 s each on 32 vCPUs (AMD EPYC).", "HSE06 relaxation, in the main cell, 11 runs: 5 to 13 s each on one H100.", "r²SCAN relaxation, in the large cell, 3 runs: 5 to 7 s each on one H100.", "PBE0 relaxation, in the main cell, 3 runs: 5 to 6 s each on one H100.", "PBE0 band edges, in the primitive cell (6 atoms): 12 s on 32 vCPUs (AMD EPYC)."]}